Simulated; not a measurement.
{"formula": "SrAlF5", "space_group": "P2_1/c", "property": "point defect", "of": {"defect": "interstitial Al"}, "method": {"name": "r²SCAN supercell at one k-point, searched from several starting structures in PBEsol, relaxed in VASP, given its energies by single points in our DFT code, corrected for its size, and set against HSE06's band edges", "program": "VASP 6.6.1 for the supercells' structures, with our DFT code for their energies, our DFT code for the band edges and the permittivity, and pydefect 0.10.1 for the correction", "known_error": "This sort of defect wasn't checked systematically, but donors' levels deeper than 0.1 eV were 0.4 eV from measured ones on average, and anion vacancies' 0.6 eV; formation energies were 0.5 eV off for Schottky and Frenkel pairs, nearly all in halides, and a like calculation of neutral oxygen vacancies was 0.8 eV off. All those tests but the oxygen vacancies' had VASP's energies for the supercells, and not our DFT code's. The cells weren't relaxed again in our DFT code, which would usually change the energies only slightly."}, "notes": ["Charges from +3 to +1 were calculated, in a supercell of 112 atoms whose images lie 11.6 Å apart. There, at one mean-value k-point, away from Γ, VASP relaxed eight defect structures with PBEsol, and then, with r²SCAN, the best at each charge that the defect held. A relaxation stops, often at its first step in the second functional, once it is predicted to gain under 4 meV more in the first or 8 meV in the second, and that gain is counted. One that runs out of steps may have up to 50 meV left. The size correction (after Kumagai and Oba) uses a static permittivity of 6.6 to 7.2 by axis.", "The remaining notes are on the crystal's structure and ground state.", "The gap of a halide in r²SCAN is typically 25 to 35% too narrow, by our tests."], "caution": "Some of these results are doubtful; see the notes after them.", "structure": {"cell": {"a": 8.93, "b": 7.446, "c": 13.425, "beta": 127.51}, "sites": [["Sr", "4e", 0.1752, 0.2183, 0.3595], ["Sr", "4e", 0.2642, 0.7202, 0.5395], ["Al", "4e", 0.2961, 0.206, 0.6641], ["Al", "4e", 0.3052, 0.6962, 0.3133], ["F", "4e", 0.0747, 0.2142, 0.6367], ["F", "4e", 0.1179, 0.7303, 0.1507], ["F", "4e", 0.1517, 0.5616, 0.3314], ["F", "4e", 0.2226, 0.611, 0.8489], ["F", "4e", 0.2295, 0.0511, 0.5428], ["F", "4e", 0.2392, 0.1111, 0.0604], ["F", "4e", 0.3704, 0.0122, 0.7757], ["F", "4e", 0.3978, 0.1628, 0.3023], ["F", "4e", 0.458, 0.6901, 0.7865], ["F", "4e", 0.4906, 0.6811, 0.4766]], "relaxed_in": "r²SCAN", "starting_structure": "a measured one from the Crystallography Open Database"}, "values": {"host_band_gap_eV": 9.82, "stable_charges": [3, 1], "further_charges_may_be_stable": true, "transition_levels": [{"charges": "+3/+1", "above_valence_band_eV": 6.69, "below_conduction_band_eV": 3.13}], "formation_energy_with_fermi_level_at_valence_band_top_eV": {"+3": -16.14, "+2": -8.7, "+1": -2.75}, "formation_energy_with_fermi_level_in_mid_gap_eV": -1.41, "growth_for_these_energies": {"favours_the_defect": "most", "chemical_potentials_from_elements_at_0_K_eV": {"Al": 0.0}, "in_equilibrium_with": ["elemental Al"]}, "opposite_growth": {"chemical_potentials_from_elements_at_0_K_eV": {"Al": -12.4}, "in_equilibrium_with": ["F₂ gas at 1000 K and 1 bar", "solid Sr₅Al₂F₁₆ from the Materials Project"], "adds_to_formation_energy_eV": 12.4}}, "ground_state": {"method": "r²SCAN", "program": "our DFT code", "energy_above_hull_meV_per_atom": 0, "magnetic_order": "none"}, "notes_on_the_results": {"notes": ["Aligned by the mean electrostatic potential, HSE06's valence-band top lies 1.12 eV below r²SCAN's, and its conduction-band bottom 0.26 eV above r²SCAN's, whose gap is 8.44 eV with the supercell's settings. Unless it is said below, a deep level stays put while those edges move, so its depth changes by that edge's shift.", "The formation energies and levels are from single points in our DFT code with r²SCAN, at the same k-point, on the structures that VASP relaxed: the perfect cell's and the defect's at charges of +3, +2 and +1. The elements' energies are our DFT code's too, as the chemical potentials are. The structures, the spins, the orbitals that decide which states count and the band masses are VASP's. So are r²SCAN's own gap and band edges above.", "The level (+3/+1) takes more than one electron at once (negative U), and there the charge +2 lies 0.74 eV higher. It isn't known whether the defect can turn negative.", "At a charge of +3, it has 6 F at 1.79 to 1.82 Å. At a charge of +1, it has 5 F at 1.79 to 2.06 Å, and 2 F atoms have moved 1.0 Å off their sites.", "These further numbers aren't settled. With a calculated band mass of 0.54 free-electron masses, a hydrogen-like model would bind the electron at a charge of 0 by roughly 0.16 eV.", "No charge more negative than +1 was calculated. The defect may rearrange again to take more carriers, so which of those are stable isn't known.", "These numbers aren't settled, and are only for information. With the Fermi level at the valence-band top, the formation energy came out at 6.90 eV or less at a charge of 0. A bound isn't a run's energy, but that of the next charge with a weakly bound carrier added.", "F₂ is taken as no richer than at 1000 K and 1 bar, and all else is at 0 K. With the Fermi level less than 5.38 eV above the valence-band top its energy is below zero, so it would form until it had pushed the Fermi level back.", "The size correction reaches 2.7 eV, so the energy at a charge of +3 is less sure. Only its likeliest places were calculated, so a lower one may have been missed. Only the nearest neighbours are listed, so longer bonds may be left out. HSE06 often makes so wide a gap too narrow, by a few tenths of an eV or, in the widest, by over 2 eV, so levels may lie further from one edge or both than is given, and one just inside the true gap may be missed. The edges' error also passes into the formation energies of charged states, and of those with a shallow or localised carrier."]}, "run_times": {"this_property": ["Our DFT code, r²SCAN single point (56 atoms, 18 k-points): 13 s on 16 vCPUs (Intel Xeon).", "Our DFT code, HSE06 single point with band energies (56 atoms, 8 k-points, bands at 2 k-points): 1.7 min on 32 vCPUs (AMD EPYC).", "Our DFT code, r²SCAN single point with band energies (56 atoms, 36 k-points, bands at 4 k-points): 33 s on 16 vCPUs (Intel Xeon).", "Our DFT code, r²SCAN DFPT Γ-point phonons, permittivity and Born charges with their ground state (56 atoms, 18 k-points, further k-points of its own for the field's response): 5.7 min on 16 vCPUs (Intel Xeon).", "pydefect, finite-size charge corrections, 11 runs: 2 s each on 4 vCPUs (AMD EPYC), summing to 22 s.", "Our DFT code, r²SCAN single point, 4 runs (1 k-point): from 90 s (113 atoms, charged cell) to 2.9 min (113 atoms, spin-polarised, charged cell) on 4 vCPUs (Intel Xeon), summing to 8.3 min.", "Its runs, timed or not, include those on the perfect crystal, and any on an element, but not those behind its hull of competing phases."]}}